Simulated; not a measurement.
{"formula": "CdInAsS", "space_group": "R3m", "property": "point defect", "of": {"defect": "Mg on In's site"}, "method": {"name": "HSE06 supercell at one k-point, with the atoms held where r²SCAN+rVV10 left them after a search in PBEsol, and corrected for its size", "program": "VASP 6.6.1, with our DFT code for the band gap and the permittivities, and pydefect 0.10.1 for the correction"}, "notes": ["Charges from +1 to −1 were calculated, in a supercell of 48 atoms whose images lie 11.2 Å apart. There, at one mean-value k-point, away from Γ, VASP relaxed ten defect structures with PBEsol, and then, with r²SCAN+rVV10, the best at each charge that the defect held. A relaxation stops, often at its first step in the second functional, once it is predicted to gain under 4 meV more in the first or 8 meV in the second, and that gain is counted. One that runs out of steps may have up to 50 meV left. The size correction (after Kumagai and Oba) uses a static permittivity of 11.4 to 12.4 by axis.", "Only the nearest neighbours are listed, so longer bonds may be left out."], "caution": "Some of these results are doubtful; see the notes after them.", "structure": {"cell": {"a": 4.232, "c": 20.628}, "sites": [["Cd", "3a", 0, 0, 0], ["In", "3a", 0, 0, 0.4981], ["As", "3a", 0, 0, 0.8733], ["S", "3a", 0, 0, 0.3753]], "relaxed_in": "r²SCAN+rVV10", "starting_structure": "a calculated one, made by putting other elements into a structure from the Materials Project or the Crystallography Open Database and relaxing it with the learned potential PET-OMat"}, "values": {"host_band_gap_eV": 0.91, "stable_charges": [0, -1], "transition_levels": [{"charges": "0/-1", "above_valence_band_eV": null, "below_conduction_band_eV": null}]}, "ground_state": {"method": "r²SCAN+rVV10", "program": "our DFT code", "energy_above_hull_meV_per_atom": 20, "magnetic_order": "none"}, "notes_on_the_results": {"notes": ["VASP then ran HSE06 on two of the defect's structures and on the perfect cell, with the atoms held. Those are the states that were stable in r²SCAN or might become so, and the hybrid hasn't tested any other charge. The valence-band top is the perfect cell's highest level, moved by r²SCAN's step from its k-point to the true top, and the gap of 0.9 eV is HSE06's by our DFT code.", "A carrier is widely spread in the hybrid. In so small a cell its exchange with itself and the size correction then make its level too deep, so that isn't settled. In our tests such acceptors came out 0.15 to 0.35 eV deeper than measured.", "As the Fermi level rises through the gap, the defect's charge goes from 0 to −1. (0/−1) isn't settled, and came out 0.08 eV above the valence-band top and 0.83 eV below the conduction-band bottom. No positive state was found to be stable in the gap.", "Counting from the valence-band top, the study from r²SCAN+rVV10's energies, in the same gap, has (0/−1) shallow, about 0.036 eV from the valence-band top by a hydrogen-like model.", "At a charge of −1, it has 1 S at 2.39 Å and 3 As at 2.54 Å, where In had 1 S at 2.53 Å and 3 As at 2.59 Å. At a charge of 0, with one unpaired electron and 60% of the atoms' spin on six As, it has 1 S at 2.38 Å and 3 As at 2.55 to 2.59 Å, where In had 1 S at 2.53 Å and 3 As at 2.59 Å, and lies 0.3 Å off the site.", "At a charge of 0 a carrier has a wide orbital, which in so small a cell gains up to 0.10 eV too much by exchange with itself, so it may be bound that much less.", "The remaining notes are on the crystal's structure and ground state.", "At its size, the gap in r²SCAN+rVV10 is typically 20 to 40% too narrow, by our tests, and can be under half the real one."], "on_the_method": {"known_error": "Only two deep acceptors' levels were checked, which were 0.06 and 0.13 eV deeper than measured."}}, "run_times": {"this_property": ["Our DFT code, r²SCAN single point, 2 runs (4 atoms): 3 s (108 k-points) and 4 s (392 k-points) on 4 vCPUs.", "Our DFT code, r²SCAN single point with band energies, 4 runs (4 atoms, 242 k-points): from 5 s (bands at 19 k-points) to 9 s (bands at 150 k-points) on 4 vCPUs (Intel Xeon), summing to 28 s.", "Our DFT code, HSE06 single point with band energies (4 atoms, 196 k-points, bands at 1 k-point): 35 s on 16 vCPUs (AMD EPYC).", "Our DFT code, r²SCAN single point with band energies (4 atoms, 196 k-points, bands at 4 k-points): 7 s on 4 vCPUs (AMD EPYC).", "Our DFT code, r²SCAN DFPT Γ-point phonons, permittivity and Born charges with their ground state (4 atoms, 392 k-points, further k-points of its own for the field's response): 40 s on 16 vCPUs (AMD EPYC).", "pydefect, finite-size charge corrections, 10 runs: 2 to 3 s each on 4 vCPUs (AMD EPYC), summing to 22 s.", "Its runs, timed or not, include those on the perfect crystal, and the semilocal search for the defect's structures."]}}